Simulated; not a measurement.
{"formula": "Ba3SrMg2Te2O12", "space_group": "R3m", "property": "relaxed structure and formation energy", "method": {"name": "r²SCAN", "program": "dft", "known_error": "On oxides and halides in our tests, it missed measured formation enthalpies by 0.07 eV per atom and volumes by 1% on average. Its competing phases and elements may have used one too. Put on one zero, their energies agreed within 0.13 meV per atom in nine of ten, but about one magnetic run in fifty ended in another state."}, "notes": ["A learned potential took the relaxation's first steps, and DFT finished it. No distortion of lower symmetry was looked for, except any that an order of spins or orbitals brings, so the crystal may be unstable against one.", "The values with spin–orbit coupling rest on a further run, with no atom moved. All the others leave it out.", "The hull is built from a list of measured and predicted phases of these elements, in the same method. Most of those were relaxed by a learned potential and then loosely by DFT, which in a few left the potential's cell as it was.", "A label such as Ba1 counts that element's sites, in the structure's order.", "Our list of phases has no other structure of this formula, so none was compared.", "The relaxed crystal is itself among the listed phases, one from the Materials Project.", "The gap in r²SCAN is typically 20 to 30% too narrow, by our tests."], "caution": "Some of these results are doubtful; see the notes after them.", "structure": {"cell": {"a": 5.719, "c": 27.992}, "sites": [["Ba", "3a", 0, 0, 0], ["Ba", "3a", 0, 0, 0.2495], ["Ba", "3a", 0, 0, 0.4992], ["Sr", "3a", 0, 0, 0.7498], ["Mg", "3a", 0, 0, 0.1242], ["Mg", "3a", 0, 0, 0.6251], ["Te", "3a", 0, 0, 0.3753], ["Te", "3a", 0, 0, 0.8739], ["O", "9b", 0.1579, 0.8421, 0.8335], ["O", "9b", 0.1608, 0.8392, 0.336], ["O", "9b", 0.1739, 0.8261, 0.0815], ["O", "9b", 0.1741, 0.8259, 0.5807]], "relaxed_in": "r²SCAN", "before_relaxation": {"source": "a calculated one from the Materials Project", "space_group": "R3m", "cell": {"a": 5.729, "c": 28.037}, "sites": [["Ba", "3a", 0, 0, 0], ["Ba", "3a", 0, 0, 0.2494], ["Ba", "3a", 0, 0, 0.4991], ["Sr", "3a", 0, 0, 0.7497], ["Mg", "3a", 0, 0, 0.1241], ["Mg", "3a", 0, 0, 0.625], ["Te", "3a", 0, 0, 0.3752], ["Te", "3a", 0, 0, 0.8738], ["O", "9b", 0.1575, 0.8425, 0.8334], ["O", "9b", 0.1606, 0.8394, 0.3361], ["O", "9b", 0.1742, 0.8258, 0.0813], ["O", "9b", 0.1744, 0.8256, 0.5806]]}}, "values": {"formation_energy_eV_per_atom": -2.522, "energy_above_hull_meV_per_atom": 5, "cohesive_energy_eV_per_atom": 5.02, "band_gap_eV": 3.01, "density_g_per_cm3": 6.25, "volume_Å3_per_atom": 13.22, "magnetic_order": "none", "formation_energy_with_spin_orbit_eV_per_atom": -2.515, "band_gap_with_spin_orbit_eV": 3.02, "dimensions_of_bonding": 3, "is_polar": true, "nearest_neighbours_Å": {"Te–O": 1.93, "Mg–O": 2.1, "Sr–O": 2.82, "Ba–O": 2.84}, "neighbours": {"Ba1, Ba2 and Ba3": "12 O at 2.84 to 2.90 Å [BaO₁₂ cuboctahedron]", "Sr": "12 O (3 at 2.82, 3 at 2.83 and 6 at 2.86 Å) [SrO₁₂ cuboctahedron]", "Mg1 and Mg2": "6 O at 2.10 to 2.12 Å [MgO₆ octahedron]", "Te1 and Te2": "6 O at 1.93 to 1.94 Å [TeO₆ octahedron]", "O1 and O2": "1 Te at 1.93 to 1.94 Å, 1 Mg at 2.11 Å, 1 Sr at 2.82 to 2.83 Å and 3 Ba at 2.86 to 2.90 Å", "O3": "1 Te at 1.93 Å, 1 Mg at 2.10 Å, 2 Ba at 2.84 and 2.86 Å and 2 Sr at 2.86 Å", "O4": "1 Te at 1.94 Å, 1 Mg at 2.12 Å and 4 Ba (3 at 2.86 and 1 at 2.88 Å)"}, "shortest_distances_of_other_pairs_Å": {"Ba–Mg": 3.48, "Sr–Mg": 3.49}, "lowest_mixture_of_other_formulas": [{"formula": "Ba2MgTeO6", "space_group": "Fm-3m", "share_of_atoms": 0.75, "formation_energy_eV_per_atom": -2.521, "structure_is_from": "OQMD"}, {"formula": "Sr2MgTeO6", "space_group": "C2/m", "share_of_atoms": 0.25, "formation_energy_eV_per_atom": -2.548, "structure_is_from": "the Materials Project"}], "energy_above_that_mixture_meV_per_atom": 5}, "notes_on_the_results": {"notes": ["Through their 12 O, Ba1 and Ba3 each share faces with 3 Ba, 3 Sr, 4 Mg and 4 Te, and corners with 12 Ba. Through its 12 O, Ba2 shares faces with 6 Ba, 4 Mg and 4 Te, and corners with 6 Ba and 6 Sr. Through its 12 O, Sr shares faces with 6 Ba, 4 Mg and 4 Te, and corners with 6 Ba and 6 Sr. Through its 6 O, Mg1 shares faces with 5 Ba and 3 Sr, and corners with 6 Te. Through its 6 O, Mg2 shares faces with 7 Ba and 1 Sr, and corners with 6 Te. Through its 6 O, Te1 shares faces with 5 Ba and 3 Sr, and corners with 6 Mg. Through its 6 O, Te2 shares faces with 7 Ba and 1 Sr, and corners with 6 Mg.", "The formation energy is relative to bcc Ba, fcc Sr (ferromagnetic in r²SCAN, unlike the real metal; the moments lower that metal by about 8 meV per Sr atom), hcp Mg, trigonal Te and O₂ molecules.", "No moments survive from a start with parallel spins.", "Whether the band gap is direct is left open, since the calculated cell is nearly 2 copies of a smaller one, whose bands it folds together."]}, "run_times": {"relaxation_and_ground_state": ["The learned potential PET-MAD, first guess at the structure, which DFT may not use (20 atoms): 11 s on 4 vCPUs (Intel Xeon).", "r²SCAN single point, 3 runs (20 atoms): from 11 s (36 k-points) to 29 s (196 k-points) on 4 vCPUs (AMD EPYC), summing to 60 s.", "r²SCAN relaxation (20 atoms, 32 k-points, 4 steps): 20 s on 4 vCPUs (AMD EPYC).", "r²SCAN single point with band energies, 2 runs (20 atoms, 32 k-points): 12 s (bands at 3 k-points) and 32 s (bands at 39 k-points) on 4 vCPUs (AMD EPYC).", "r²SCAN+SOC single point with band energies (20 atoms, 36 k-points, bands at 8 k-points): 22 s on 16 vCPUs (AMD EPYC).", "Together these used 15 vCPU-minutes."]}}